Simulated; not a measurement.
{"film": "amorphous In–Ga–Zn oxide (In:Ga:Zn = 1:4:1)", "defect": "one added H", "method": "Plane-wave PAW DFT in VASP 6.6.1, with the potentials In_d, Ga_d_GW, Zn, O and H, at 450 eV, in a periodic amorphous cell of about 72 metal atoms, made self-consistent at the one k-point (¼, ¼, ¼). Each run begins with a rough one in PBEsol, which in a charged cell gives a BRMIX warning, as it starts from neutral atoms. Every run is a single point at a structure that r²SCAN relaxed in our DFT code, in a cell that a learned potential had quenched. A defect's structure is a minimum from a search about one site. It needn't be the lowest there, nor its charge the stable one. The cell has one defect for about 100 O, and a uniform background cancels any charge. Its O are matched to the perfect film's by the least movement, which also names any vacant site, and a distance from the defect is from the nearest of that site and its H. r²SCAN and LAK are meta-GGAs, and HSE06 is a screened hybrid. A quadrupole coupling, as NMR sees it, is C_Q = eQV_zz/h, where V_zz is the largest principal value in size of the electric field gradient at the nucleus, with the atoms at rest and no spin. η is that tensor's asymmetry, from 0 to 1, and near 1 the sign of C_Q means little. Q is 2.85783 for ²H, −25.58 for ¹⁷O, 772 for ¹¹⁵In, 107 for ⁷¹Ga and 122 for ⁶⁷Zn, in mb (Pyykkö, Mol. Phys. 116, 1328, 2018), the last good to 8%. The cores are frozen, so their polarisation is left out. The atoms described are any H, any hydroxyl's O, the nearest metal to any H on metal and, where electrons are trapped, the nearby metal or pair of metals whose spheres gain most s electrons in r²SCAN. Beside an H, those must also match the metals that hold the electrons in our DFT code. If that leaves no O or no metal, the most changed one is added, which is that within 4 Å whose 1s level the defect moves most, up or down. In, Ga and Zn count as bonded to O within 2.65, 2.35 and 2.5 Å, and to H within 2.45, 2.2 and 2.25, and H to O within 1.3.", "film's_making": "The film is modelled by 8 cubic, periodic and stoichiometric cells of 174 atoms, with no surface and no hydrogen of their own. A learned potential cooled each from a melt, at 10 K/ps from 1,900 to 700 K, at no pressure. r²SCAN relaxed the cells to zero pressure, though a cube keeps a shear stress of about 1 GPa, and aged them: it put a vacancy (neutral, and +2) or a proton at each O, or a hydride beside each metal atom, relaxed, undid that and relaxed again, and kept any form that was over 0.04 eV lower with no O–O or metal–metal bond. A wider search can still find lower ones. A sputtered or ALD film isn't made so, and its structure may differ.", "known_errors": "Against PySCF's r²SCAN with all electrons in 11 small molecules, the gradients at In, Ga and Zn were on average 10 to 12% too small with the usual potentials, and 2 to 4% with semicore ones, which free the next s and p shells. With either they were about 4% too small at O, and 3% too large at H. In four cells of amorphous InGaZnO₄, semicore potentials raised In's by 10%, Ga's by 9% and Zn's by 4%. No value here is corrected for that. In five defects' cells with the usual potentials, a cutoff of 600 eV or four k-points moved an element's in r²SCAN by under 1% on average. No larger cell was tried, and no second code has repeated a film.", "lab_check": "Against seven measured couplings of Zn, Ga and O in crystalline oxides and hydroxides, r²SCAN's median miss was 20%, which misses our bar of 15%, LAK's 20% and HSE06's 18%. r²SCAN's were 20 to 26% too small at three Ga, 43% at the one Zn, and up to 17% too large at three O. With semicore potentials, which we tried afterwards, its median miss was 18%. We found none at In or H, or in a film.", "series": "Quadrupole couplings: added H atoms in amorphous In–Ga–Zn oxide (In:Ga:Zn = 1:4:1)", "cell": {"name": "cell 4, site 112", "atoms_with_no_defect": "In12 Ga48 Zn12 O102", "side_Å": 12.87, "film's_density_g/cm³": 5.53}, "charge": "−1", "hydrogen_is": "H on metal", "atoms_within_4_Å_of_the_defect_or_described_below,_by_their_numbers_in_this_cell,_xyz_in_Å": "H 174: 0.00 0.00 0.00; Ga 31: -1.37 0.67 0.71; Zn 68: -0.56 -0.85 -1.56; O 135: -2.26 -0.90 0.13; O 90: -0.19 2.42 0.42; O 120: 0.76 0.46 -2.43; Zn 66: 0.31 2.11 -1.48; O 85: -0.93 0.59 2.55; O 163: 2.39 -1.23 -1.07; O 168: -2.05 0.43 -2.08; Ga 53: -0.28 -1.07 2.93; Ga 35: 1.33 2.64 1.56; O 124: -0.40 -2.74 -1.95; O 96: 2.50 1.27 1.96; O 144: -2.77 1.95 0.64; O 154: 1.55 -1.29 2.82; O 112: -0.99 -2.60 2.26; In 1: 3.05 0.54 -1.85; Zn 69: -2.35 -2.67 0.87; Ga 38: -3.50 -0.53 -1.33; O 98: 2.24 2.67 -1.94", "about_this_form": ["This form came from a search for H on metal, which usually isn't the lowest at this charge: in r²SCAN a hydroxyl beside a metal–metal bond is often lower."], "nuclei": [{"nucleus": "²H of atom 174", "is": "an H on metal", "neighbours_(and_how_many_O_each_metal_has)": "Ga at 1.68 Å (4 O), Zn at 1.86 Å (4 O); nearest O at 2.44 and 2.47 Å", "C_Q_MHz": {"r²SCAN": 0.041, "LAK": 0.043, "HSE06": 0.043}, "η": {"r²SCAN": 0.54, "LAK": 0.53, "HSE06": 0.55}}, {"nucleus": "¹⁷O of atom 135", "is": "the most changed O within 4 Å", "neighbours_(and_how_many_O_each_metal_has)": "Ga at 1.90 Å (4 O), Zn at 1.92 Å (4 O), Ga at 1.95 Å (5 O), Zn at 2.40 Å (4 O)", "from_the_defect_Å": 2.44, "in_the_perfect_film": "Ga at 1.87 Å (4 O), Zn at 2.02 Å (4 O), Ga at 2.15 Å (5 O), Zn at 2.20 Å (4 O)", "moved_from_there_Å": 0.41, "in_the_perfect_film_in_r²SCAN": {"C_Q_MHz": -3.97, "η": 0.16}, "C_Q_MHz": {"r²SCAN": 4.56, "LAK": 4.3, "HSE06": 4.69}, "η": {"r²SCAN": 0.49, "LAK": 0.51, "HSE06": 0.47}}, {"nucleus": "⁷¹Ga of atom 31", "is": "the nearest metal to an H on metal", "neighbours": "O at 1.90, 1.90, 1.90 and 2.14 Å; H at 1.68 Å; nearest metal Zn at 2.85 Å", "from_the_defect_Å": 1.68, "in_the_perfect_film": "O at 1.86, 1.87, 1.87 and 1.87 Å; nearest metal Ga at 3.11 Å", "moved_from_there_Å": 0.27, "in_the_perfect_film_in_r²SCAN": {"C_Q_MHz": 11.1, "η": 0.43}, "C_Q_MHz": {"r²SCAN": 18.1, "LAK": 18.2, "HSE06": 18.4}, "η": {"r²SCAN": 0.8, "LAK": 0.81, "HSE06": 0.8}}], "other_atoms_within_4_Å": {"columns": "the atom (and its neighbours), its distance from the defect in Å, C_Q in MHz in the perfect film in r²SCAN, the same here in r²SCAN, LAK and HSE06, and η here in r²SCAN", "rows": ["Zn 68 (4 O and 1 H, was 4 O) 1.86 31.7 -20.8 -21.1 -21.7 0.50", "O 90 (Ga3Zn, was Ga2Zn) 2.47 5.38 3.20 3.08 3.28 0.64", "O 120 (InGaZn2) 2.58 3.41 -3.11 -3.00 -3.23 0.97", "Zn 66 (4 O) 2.59 21.8 20.1 20.4 20.6 0.49", "O 85 (InGa2) 2.78 5.46 5.20 4.85 5.43 0.48", "O 163 (In3) 2.89 3.83 3.99 3.60 4.19 0.80", "O 168 (Ga2Zn) 2.95 4.70 4.55 4.23 4.71 0.74", "Ga 53 (4 O) 3.13 -13.5 -15.0 -15.0 -15.7 0.83", "Ga 35 (4 O) 3.34 -8.4 10.5 10.4 10.7 0.47", "O 124 (In2Zn) 3.38 5.45 5.60 5.06 5.94 0.52", "O 96 (InGa2) 3.42 5.50 5.42 5.02 5.65 0.72", "O 144 (Ga3) 3.45 5.69 5.13 4.89 5.28 0.50", "O 154 (Ga3) 3.47 5.83 5.85 5.45 6.02 0.28", "O 112 (Ga2Zn) 3.59 4.85 4.74 4.32 4.96 0.65", "In 1 (6 O) 3.61 -252 -224 -222 -238 0.57", "Zn 69 (4 O) 3.66 20.8 21.3 21.7 21.7 0.86", "Ga 38 (5 O) 3.78 20.2 15.7 15.8 16.3 0.29", "O 98 (InGa2Zn) 3.99 2.69 2.38 2.23 2.50 0.70"]}, "run_times": ["r²SCAN ground state, with core levels and field gradients, in VASP, 2 runs (174 to 175 atoms): 803 to 909 s each on 16 vCPUs (AMD EPYC, Intel Xeon).", "LAK ground state, with core levels and field gradients, in VASP (175 atoms): 821 s on 16 vCPUs (AMD EPYC).", "HSE06 ground state, with core levels and field gradients, in VASP (175 atoms): 3,386 s on 16 vCPUs (AMD EPYC)."]}